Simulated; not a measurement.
{"material": "amorphous Ge₂₆Se₇₄", "nominal_atomic_percent": {"Ge": 26.0, "Se": 74.0}, "how_its_cells_were_made": "A learned potential (a NEP) cooled 6 melts of about 100 atoms (starting temperature 1200 K) at 0.7 K/ps, under 0.3 GPa, and another, PET-MAD, annealed them. VASP, in r²SCAN+rVV10 without spin, then relaxed each glass's atoms and volume at 0 K. The melts were cooled under a load, which was chosen to bring six trial glasses near their measured densities. So fast a quench leaves more disorder than a real glass has, and the composition may really crystallise or unmix.", "cell": "Number 6 of 6. One cell's values scatter about the glass's.", "atoms_in_the_cell": {"Ge": 26, "Se": 74}, "structure": {"method": "A learned potential's quench, last relaxed in r²SCAN+rVV10 by our DFT code.", "cubic_cell_side_angstrom": 14.546, "positions_angstrom": {"Ge": [[4.81, 6.32, 7.97], [6.88, 12.88, 8.8], [1.99, 13.51, 2.51], [10.78, 7.55, 0.37], [6.93, 11.75, 5.29], [13.52, 5.06, 1.42], [9.83, 4.09, 11.79], [7.32, 9.6, 13.94], [7.89, 14.03, 11.56], [3.5, 8.64, 14.0], [12.7, 10.7, 9.21], [14.51, 2.86, 11.66], [10.59, 10.65, 0.38], [1.75, 5.41, 2.56], [0.37, 12.22, 5.44], [13.34, 7.96, 7.9], [7.51, 2.97, 14.37], [3.13, 2.19, 2.38], [12.21, 5.21, 10.11], [8.85, 2.39, 6.12], [6.95, 8.11, 5.49], [5.24, 13.77, 3.71], [9.13, 5.97, 5.66], [11.33, 3.62, 4.09], [3.66, 10.83, 11.77], [5.67, 7.91, 11.18]], "Se": [[9.83, 3.54, 14.11], [1.46, 0.9, 1.24], [0.52, 11.68, 2.07], [8.67, 6.35, 0.38], [4.56, 13.31, 8.35], [4.2, 3.44, 0.61], [8.88, 4.38, 7.39], [7.86, 3.23, 10.84], [12.26, 2.64, 6.1], [2.36, 2.76, 11.77], [1.13, 11.61, 7.63], [4.41, 6.77, 12.9], [1.53, 1.1, 8.75], [2.73, 8.64, 1.68], [7.36, 11.81, 10.86], [1.03, 10.44, 4.0], [7.59, 13.51, 3.81], [11.05, 13.69, 10.35], [13.93, 1.72, 9.56], [10.42, 6.33, 11.25], [14.09, 12.63, 9.02], [7.23, 6.11, 4.25], [10.9, 9.15, 13.12], [10.68, 11.32, 10.28], [11.15, 13.83, 1.98], [9.11, 2.82, 3.79], [7.22, 9.87, 3.93], [7.7, 0.49, 9.41], [12.54, 6.19, 14.16], [2.76, 12.97, 11.53], [3.67, 6.79, 2.73], [10.93, 9.11, 2.17], [13.46, 2.15, 13.52], [8.88, 7.99, 6.87], [5.04, 10.57, 13.85], [4.64, 12.31, 5.54], [1.73, 14.08, 4.81], [2.76, 6.48, 9.15], [14.25, 6.44, 3.21], [8.4, 11.59, 0.07], [12.19, 5.89, 7.83], [0.67, 7.78, 6.46], [12.12, 9.83, 7.07], [6.77, 1.28, 6.39], [5.52, 2.58, 7.93], [4.58, 9.67, 9.94], [12.62, 12.82, 5.32], [7.84, 8.53, 11.9], [12.09, 12.47, 0.26], [10.12, 14.33, 12.38], [12.42, 3.05, 2.07], [11.18, 5.98, 4.45], [6.25, 3.62, 12.47], [12.72, 14.42, 3.56], [10.69, 0.99, 6.66], [13.79, 8.75, 10.09], [2.2, 3.64, 4.04], [4.71, 1.5, 4.01], [2.63, 3.05, 9.45], [4.68, 4.36, 6.6], [7.3, 8.08, 1.21], [7.54, 0.64, 0.41], [6.47, 6.27, 9.67], [8.16, 11.56, 7.29], [1.1, 4.52, 0.46], [14.31, 5.25, 11.14], [4.85, 8.28, 6.58], [4.2, 12.84, 1.84], [1.43, 5.77, 7.36], [6.26, 4.17, 1.5], [1.8, 9.73, 12.76], [11.27, 3.01, 10.22], [6.19, 14.41, 13.21], [4.43, 14.28, 10.55]]}}, "density": {"method": "The volume that VASP's r²SCAN+rVV10 gave after the learned potential's quench.", "known_error": "It was about 4% under the measured density in 32 chalcogenide glasses and films.", "g_per_cm3": 4.17}, "thermal_conductivity": {"method": "Calculated by the harmonic theory of Allen and Feldman, in r²SCAN+rVV10 without spin, by our plane-wave PAW DFT code. That relaxed the cell's atoms again at its volume, to 0.003 eV/Å, and found its force constants by perturbation theory, at 300 eV and Γ. They were interpolated to 4×4×4 wavevectors, with the long-ranged forces of the Born charges. A mode's diffusivity sums its couplings to the others by the heat flux, and we gave that sum's delta function a Gaussian's standard deviation of 0.39 meV, which is four spacings of the lower half of the modes. The modes have Bose–Einstein statistics, and the structure is frozen at every temperature. Anharmonicity, the long free paths of sound waves, any electrons' heat and a film's interfaces are left out.", "known_error": "It usually reads low, and it failed its check on changes. For about 35 chalcogenide glasses and films at room temperature, it gave a median of about 0.75 of the measured value, and 0.6 to 1.15 for eight in ten. Most bulk selenides read about 0.7, as did Ge₂Sb₂Te₅, the best-measured film, while one laboratory's films and two Te-rich glasses mostly read high. It followed the changes among bulk Ge–Ga–Se glasses, but among like tellurides it did worse than assuming none. Other temperatures are unchecked, and many such glasses soften or crystallise below 600 K.", "at_300_k_w_per_m_k": 0.136, "along_x_y_and_z_at_300_k_w_per_m_k": [0.148, 0.14, 0.12], "by_temperature_w_per_m_k": {"100 K": 0.119, "150 K": 0.128, "200 K": 0.132, "250 K": 0.134, "300 K": 0.136, "400 K": 0.137, "500 K": 0.138, "600 K": 0.138}}, "dielectric_response": {"method": "Perturbation theory in r²SCAN+rVV10 by our DFT code, on one shifted k-point, with the ions' part from the harmonic modes at Γ. One soft mode can dominate that part in a cell.", "known_error": "These weren't checked against measurements, and defect levels in a quenched cell's gap can inflate them. In 99 chalcogenide cells the electronic constant was a median 6% above that of a method in VASP, and the static one 9%.", "electronic_dielectric_constant": 6.36, "static_dielectric_constant": 8.32, "mean_born_charges_e": {"Ge": 2.32, "Se": -0.81}}, "run_times": ["r²SCAN+rVV10 relaxation, perturbation theory with a field and Allen–Feldman sums in our DFT code (100 atoms): 1,141 s on 16 vCPUs (AMD EPYC)."]}